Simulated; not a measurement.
{"formula": "YOF", "space_group": "P4/nmm", "property": "Seebeck coefficient against doping and temperature", "of": {"carriers": "electrons"}, "method": {"name": "Boltzmann equation at a constant relaxation time, on HSE06's bands with spin–orbit coupling, as our own script fitted them to its levels and r²SCAN's", "program": "The DFT code and BoltzTraP2 26.3.1", "known_error": "In our only tests with gaps over 1 eV in r²SCAN, on three oxides and TiCoSb, whose gaps reach 2.2 eV, it fell short of all 14 measured coefficients, typically by a third."}, "notes": ["BoltzTraP2 interpolated the bands from 267 k-points that symmetry leaves distinct, and misses further points near the edges by about 1 meV.", "Each mass is that of one parabolic band with as many electrons and the same conductivity or Seebeck coefficient.", "The values without an axis are for grains of all orientations side by side.", "While one sign of carrier conducts, the coefficient depends on how the relaxation time changes with energy, and not on its length. The second set of values has scattering in proportion to the density of states, which in doped crystals missed measurements by more, nearly always falling short, and sometimes had the wrong sign.", "The highest power factor is sought among the dopings of 10¹⁷ to 10²¹ per cm³ that give the coefficient the carriers' own sign, and leave the Fermi level within 0.5 eV of the gap.", "Doping only moves the Fermi level in the static crystal's bands, which is crude at 10²¹ per cm³. Phonon drag and polarons are left out, and whether the crystal can be so doped or so heated isn't calculated.", "The remaining notes are on the crystal's structure and ground state.", "A crystal with this formula and space group has been made, but this one began from another, predicted structure, and needn't have the same arrangement of atoms.", "The gap in r²SCAN is typically 20 to 30% too narrow, by our tests."], "caution": "Some of these results are doubtful; see the notes after them.", "structure": {"origin_choice": 2, "cell": {"a": 3.866, "c": 5.495}, "sites": [["Y", "2c", 0.25, 0.25, 0.1971], ["O", "2a", 0.75, 0.25, 0], ["F", "2c", 0.25, 0.25, 0.5988]], "relaxed_in": "r²SCAN", "starting_structure": "a guess, made by putting other elements into a known structure and scaling its cell"}, "values": {"net_doping_per_cm3": [1e+18, 1e+19, 1e+20, 1e+21], "seebeck_coefficient_microvolt_per_K": {"300 K": [-416, -224, -74, null], "600 K": [-506, -310, -133, null], "900 K": [-559, -362, -176, null]}, "seebeck_coefficient_with_scattering_by_density_of_states_microvolt_per_K": {"300 K": [-366, -180, -49, null], "600 K": [-457, -262, -94, null], "900 K": [-508, -312, -131, null]}, "seebeck_coefficient_by_axis_microvolt_per_K": {"a": {"300 K": [-415, -223, -74, null], "600 K": [-505, -309, -132, null], "900 K": [-557, -360, -174, null]}, "c": {"300 K": [-417, -225, -76, null], "600 K": [-508, -312, -136, null], "900 K": [-563, -366, -180, null]}}, "conductivity_over_relaxation_time_1e18_per_ohm_m_s": {"300 K": [0.051, 0.51, 4.9, null], "600 K": [0.049, 0.49, 4.8, null], "900 K": [0.048, 0.48, 4.6, null]}, "conductivity_over_relaxation_time_by_axis_1e18_per_ohm_m_s": {"a": {"300 K": [0.054, 0.54, 5.1, null], "600 K": [0.052, 0.52, 5.0, null], "900 K": [0.05, 0.5, 4.8, null]}, "c": {"300 K": [0.045, 0.45, 4.4, null], "600 K": [0.044, 0.44, 4.3, null], "900 K": [0.043, 0.43, 4.3, null]}}, "fermi_level_above_the_conduction_band_bottom_eV": {"300 K": [-0.06, 0.01, 0.14, null], "600 K": [-0.17, -0.05, 0.12, null], "900 K": [-0.31, -0.13, 0.09, null]}, "conductivity_mass_in_electron_masses": {"300 K": [0.55, 0.56, 0.58, null], "600 K": [0.57, 0.57, 0.59, null], "900 K": [0.59, 0.59, 0.61, null]}, "seebeck_mass_in_electron_masses": {"300 K": [0.55, 0.55, 0.55, null], "600 K": [0.55, 0.55, 0.55, null], "900 K": [0.55, 0.55, 0.56, null]}, "highest_power_factor_over_relaxation_time_1e10_W_per_m_K2_s": {"300 K": 3.1, "600 K": 8.4, "900 K": 15}, "doping_at_that_power_factor_per_cm3": {"300 K": 4e+19, "600 K": 1e+20, "900 K": 2e+20}, "seebeck_coefficient_at_that_power_factor_microvolt_per_K": {"300 K": -129, "600 K": -135, "900 K": -138}, "gap_of_these_bands_eV": 6.45}, "ground_state": {"method": "r²SCAN", "program": "dft", "energy_above_hull_meV_per_atom": 114, "magnetic_order": "none"}, "notes_on_the_results": {"notes": ["The bands are r²SCAN's, corrected by a fit to HSE06's own levels at 63 k-points. Near the edges the fit misses a point that is left out of it by about 1 meV, on average.", "The bands have a gap of 6.45 eV, against a gap of 5.46 eV in r²SCAN with spin–orbit coupling.", "Within 0.3 eV of their bottom, the conduction bands have minima at Γ (one valley).", "A null Seebeck coefficient at one doping is where the Fermi level would lie over 0.5 eV beyond the gap, which wasn't calculated.", "The remaining notes are on the crystal's structure and ground state.", "The crystal lies 114 meV per atom above another structure of this formula, a measured one (COD 2106385) in space group R-3m."]}, "run_times": {"this_property": ["r²SCAN+SOC single point with band energies, 4 runs (6 atoms, 108 k-points): from 9 s (bands at 4 k-points) to 17 s (bands at 60 k-points) on 4 vCPUs (Intel Xeon), summing to 49 s.", "r²SCAN+SOC single point with band energies (6 atoms, 108 k-points, bands at 224 k-points): 16 s on 16 vCPUs (Intel Xeon).", "Gaussian-process model of a hybrid's correction to the bands, 3 runs: 1 to 2 s each on 4 vCPUs (AMD EPYC), summing to 4 s.", "HSE06+SOC single point with band energies, 2 runs (6 atoms, 64 k-points, light settings): 15 s (bands at 20 k-points) and 17 s (bands at 28 k-points) on 16 vCPUs (AMD EPYC).", "BoltzTraP2, band interpolation and Boltzmann transport (6 atoms, 6 bands, 267 irreducible k-points): 9 s on 4 vCPUs (AMD EPYC).", "BoltzTraP2, band interpolation and search for valleys (6 atoms, 6 bands, 267 irreducible k-points): 4 s on 4 vCPUs (AMD EPYC).", "Together these used 17 vCPU-minutes."]}}